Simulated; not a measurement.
{"formula": "CuGaS2", "space_group": "I-42d", "property": "point defect", "of": {"defect": "N on S's site"}, "method": {"name": "HSE06 supercell at one k-point, with the atoms held where r²SCAN left them after a search in PBEsol, and corrected for its size", "program": "VASP 6.6.1, with our DFT code for the band gap and the permittivities, and pydefect 0.10.1 for the correction", "known_error": "Only two deep acceptors' levels were checked, which were 0.06 and 0.13 eV deeper than measured; it binds localised holes less deeply than our study in r²SCAN, by up to 2 eV in the widest gaps."}, "notes": ["Charges from +1 to −1 were calculated, in a supercell of 48 atoms whose images lie 9.9 Å apart. There, at one mean-value k-point, away from Γ, VASP relaxed eight defect structures with PBEsol, and then, with r²SCAN, the best at each charge that the defect held. A relaxation stops, often at its first step in the second functional, once it is predicted to gain under 4 meV more in the first or 8 meV in the second, and that gain is counted. One that runs out of steps may have up to 50 meV left. The size correction (after Kumagai and Oba) uses a static permittivity of 9.5 to 10.2 by axis.", "Only the nearest neighbours are listed, so longer bonds may be left out.", "The remaining notes are on the crystal's structure and ground state.", "r²SCAN puts Cu's and Ag's filled d levels too high, so such a compound's gap is typically 0.6 to 1.1 eV too narrow, and can close."], "structure": {"cell": {"a": 5.319, "c": 10.511}, "sites": [["Cu", "4a", 0, 0, 0], ["Ga", "4b", 0, 0, 0.5], ["S", "8d", 0.25, 0.25, 0.125]], "relaxed_in": "r²SCAN", "starting_structure": "a measured one from the Crystallography Open Database"}, "values": {"host_band_gap_eV": 2.15, "stable_charges": [0, -1], "further_charges_may_be_stable": true, "transition_levels": [{"charges": "0/-1", "above_valence_band_eV": 0.46, "below_conduction_band_eV": 1.68}]}, "ground_state": {"method": "r²SCAN", "program": "our DFT code", "energy_above_hull_meV_per_atom": 0, "magnetic_order": "none"}, "notes_on_the_results": {"notes": ["VASP then ran HSE06 on three of the defect's structures and on the perfect cell, with the atoms held. Those are the states that were stable in r²SCAN or might become so, and the hybrid hasn't tested any other charge. The valence-band top is the perfect cell's highest level, moved by r²SCAN's step from its k-point to the true top, and the gap of 2.1 eV is HSE06's by our DFT code.", "As the Fermi level rises through the gap, the defect's charge goes from 0 to −1. (0/−1) lies 0.46 eV above the valence-band top and 1.68 eV below the conduction-band bottom. No positive state was found to be stable in the gap (but no starting structure put a second hole into the first one's distortion).", "Counting from the valence-band top, the study from r²SCAN's energies, in the same gap, has (0/−1) at 0.50 eV. That study's energy at a charge of 0 isn't plain r²SCAN's, whose self-interaction tends to spread a carrier. The trapped hole's energy is taken from its orbital, as calculated in the same structure without that carrier.", "At a charge of −1, it has 2 Ga at 1.90 Å and 2 Cu at 2.00 Å, where S had 2 Cu at 2.29 Å and 2 Ga at 2.29 Å. At a charge of 0, with one unpaired electron and 80% of the atoms' spin on two Cu and one N, it has 2 Ga at 1.92 Å and 2 Cu at 1.96 Å, where S had 2 Cu at 2.29 Å and 2 Ga at 2.29 Å.", "With self-interaction taken out, the study in r²SCAN traps a hole 0.50 eV from the valence-band top, at a charge of 0. Methods can differ by half an eV or more on such a carrier, even on one structure."]}, "run_times": {"this_property": ["Our DFT code, r²SCAN single point (8 atoms, 75 k-points): 6 s on 4 vCPUs (AMD EPYC).", "Our DFT code, HSE06 single point (8 atoms, 5×5×5 k-mesh): 29 s on 16 vCPUs (AMD EPYC).", "Our DFT code, r²SCAN single point with band energies (8 atoms, 147 k-points, bands at 4 k-points): 5 s on 4 vCPUs (AMD EPYC).", "Our DFT code, r²SCAN DFPT Γ-point phonons, permittivity and Born charges with their ground state (8 atoms, 147 k-points, 147-point k-mesh for the density and further k-points of its own for the field's response): 31 s on 16 vCPUs (AMD EPYC).", "pydefect, finite-size charge corrections, 12 runs: 2 to 3 s each on 4 vCPUs, summing to 28 s.", "Its runs, timed or not, include those on the perfect crystal, and the semilocal search for the defect's structures."]}}